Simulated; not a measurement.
{"formula": "InVF2", "space_group": "R-3m", "property": "band gap", "method": {"name": "HSE06, without phonons or spin–orbit coupling", "program": "dft", "known_error": "In our tests HSE06 left no gap in two magnets that are measured to have one of about 1 eV or more."}, "notes": ["The calculation keeps the crystal's symmetry, so it could miss a gap that needs orbitals or charges to order, or atoms to pair.", "The remaining notes are on the crystal's structure and ground state.", "r²SCAN+U+rVV10 can choose the wrong magnetic order, or give one to a crystal that really has none."], "caution": "The crystal's structure or ground state is in some doubt; see the notes after the results.", "values": {"band_gap_eV": 0.0, "sizes_of_the_largest_moments_within_atomic_spheres_μB": {"V": 2.28}}, "structure": {"cell": {"a": 3.198, "c": 24.943}, "sites": [["In", "3a", 0, 0, 0], ["V", "3b", 0, 0, 0.5], ["F", "6c", 0, 0, 0.1276]], "relaxed_in": "r²SCAN+U+rVV10 (U = 1 eV on V)", "starting_structure": "a calculated one from the Alexandria database"}, "ground_state": {"method": "r²SCAN+U+rVV10", "program": "dft", "energy_above_hull_meV_per_atom": 211, "band_gap_eV": 0.0, "magnetic_order": "antiferromagnetic"}, "notes_on_the_results": {"notes": ["The remaining notes are on the crystal's structure and ground state.", "The crystal's strongest bonds, judged by their lengths, formed layers before its relaxation, and now form a three-dimensional network.", "In its magnetic order, a distortion strains the crystal by up to 1.1%, which is averaged out in the structure that is given.", "The crystal comes out as a metal with its U, which suits insulators: a U favours moments, and an order of charges or orbitals that would open a gap can be missed."]}, "run_times": {"this_property": ["HSE06 single point with band energies, 2 runs (8 atoms, 135 k-points, bands at 11 k-points, spin-polarised): 4.5 to 5.5 min each on 16 vCPUs (AMD EPYC).", "PBEsol+U single point, 2 runs (8 atoms, 25 k-points, spin-polarised): 6 s each on 4 vCPUs (AMD EPYC).", "PBEsol+U search for the lowest filling of the orbitals (8 atoms, 25 k-points, spin-polarised, light settings): 4 s on 4 vCPUs (AMD EPYC).", "Together these used 2.7 vCPU-hours."]}}